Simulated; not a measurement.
{"formula": "BaIr4Si4", "space_group": "I4/m", "property": "optical response and colour of a metal", "method": {"name": "r²SCAN", "program": "dft", "known_error": "In our tests on 21 metals, its reflectance near 633 nm missed the measured one by 4 percentage points in the median, but by 19 to 28 in copper, TiN and AuAl₂, and in an earlier test by 38 in VN."}, "notes": ["The spectrum is that of independent particles, without local fields or spin–orbit coupling. The free electrons' damping isn't calculated, but taken as 0.1 eV. The transitions between bands are smeared by 0.1 eV, and their lifetimes, which would smooth peaks and dips, are left out.", "A reflectance is a flat surface's at normal incidence, and the colour is that of its mirror reflection in daylight. They and ε are means over polarisations. The film is free-standing and has that mean ε, and the sunlight is AM1.5G. The sphere is far smaller than the wavelength, and a value for a range is a mean over photon energy.", "The lowest plasmon is taken as the first energy at which ε₁ rises through zero with an ε₂ under 2, or under 5 if that zero is sharp. The strongest peak of energy loss can lie far higher. Over 8 eV ε₁ often grazes zero, so the plasmon can be many eV wide, and another zero could have counted. Its energy hasn't been tested against measurement."], "structure": {"cell": {"a": 8.825, "c": 4.076}, "sites": [["Ba", "2a", 0, 0, 0], ["Ir", "8h", 0.148, 0.4138, 0], ["Si", "8h", 0.2228, 0.6676, 0]], "relaxed_in": "r²SCAN", "starting_structure": "a calculated one from the Alexandria database"}, "values": {"unscreened_plasma_energy_of_free_electrons_eV": 3.11, "least_unscreened_plasma_energy_over_polarisations_eV": 1.73, "polarisation_of_plasmon_and_onset": "along c", "lowest_plasmon_eV": 14.17, "interband_onset_eV": null, "reflectance_percent": {"450 nm": 43, "550 nm": 50, "633 nm": 51, "650 nm": 51}, "permittivity_at_633_nm": {"ε1": 5.6, "ε2": 18}, "interband_ε2": {"0.5 eV": 18, "0.75 eV": 28, "1 eV": 30, "1.25 eV": 18, "1.5 eV": 18, "2 eV": 17, "3 eV": 9.9, "5 eV": 9.3}, "colour_CIELAB": {"L*": 76, "a*": -1, "b*": 6, "C*": 6}, "sunlight_absorbed_by_an_opaque_piece_percent": 49, "daylight_through_a_10_nm_film_percent": 27, "width_of_hyperbolic_range_eV": 0.03, "absorption_of_a_small_sphere_in_water_um2_per_um3": {"400 to 700 nm": 16, "700 to 1350 nm": 4.4}, "mean_interband_ε2_from_800_to_2500_nm": 23}, "ground_state": {"method": "r²SCAN", "program": "dft", "energy_above_hull_meV_per_atom": 30, "magnetic_order": "none"}, "notes_on_the_results": {"notes": ["The free electrons' plasma energy is 3.11 eV (1.7 across c and 4.8 along c). The plasmon is given for light polarised along c, where the crystal conducts best. That polarisation's ε₁ first rises through zero at 3.20 eV, but with an ε₂ of 6.3 that is too damped to count as a plasmon. The lowest zero that is sharp, or has little loss, is the plasmon at 14.17 eV.", "Up to 8 eV, the mean ε₂ of the transitions between bands has local peaks of 33 at 0.9 eV and 11 at 4.7 eV. For light polarised along c, the ε₂ of the transitions between bands is already over 1 at 0.3 eV, the lowest energy that is looked at, so no onset is given. A clear window, in which it stays under 1 just above the plasmon, is looked for only where the plasmon lies under 5 eV.", "At 633 nm, by axis, ε is 11 + 19i across c and −4.5 + 14i along c. Depending on the polarisation, it reflects 48% across c and 55% along c, a contrast of 7 points.", "The absorption of a small sphere of it in water has no strong, clear peak between 0.5 and 5 eV, but rises to 48 μm² per μm³ by 5 eV. The sphere's plasmon needs ε₁ near −3.5 and a small ε₂.", "From 0.31 eV to 3.19 eV, ε₁ is negative for one polarisation and positive for another, and that is the widest of several such stretches. But to count as hyperbolic it has to be larger in size than ε₂ in both, and no such range is 0.05 eV wide. Within that stretch it comes nearest at 0.48 eV, where ε is 17 + 15i across c and −55 + 50i along c."]}, "run_times": {"this_property": ["r²SCAN single point with independent-particle optics (9 atoms, 375 k-points, 121 bands, k·p interpolation between the k-points): 71 s on 4 vCPUs (AMD EPYC)."]}}